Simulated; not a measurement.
{"formula": "K2Po(OH)6", "space_group": "R-3", "property": "orbital make-up of the electronic states", "method": {"name": "r²SCAN, with Löwdin's projections of the states", "program": "our DFT code", "known_error": "In our tests on 61 crystals, our DFT code and VASP agreed within 0.05 eV on a centre and 1 point on a share nine times in ten, but another choice of orbitals often changes a share by 10 to 60% of itself, and typically moves a centre by 0.1 eV, or by 0.3 for an early metal's d and 0.7 for a metal's p."}, "notes": ["Our DFT code projects the states on free atoms' orbitals, made orthogonal by Löwdin's method, and our own script averages over energy, so counts and shares are approximate.", "A shell's centre is the mean energy of the middle 80% of its filled states, over all its element's atoms, and its marks are the means around their 10% and 90% points. Its count includes its share of the bonds, so a formally empty shell has one too.", "What a shell has below the lowest energy that is counted, as in the 2s bands of N, O and F, is left out, so its count can be short.", "Energies are from the valence-band top, and states are counted down to −12 eV, or −17 for K 3p. A shell may have gaps between its marks, so its centre is a mean and needn't be a level. Weight in a distant band can pull a mark far out, and the centre too.", "The shares of the highest filled and the lowest empty state are means over any states that are degenerate with them. Those within 0.3 eV can differ, since a flatter band nearby can outweigh that state.", "The rest of the states lies in shells that aren't named, such as most elements' outer s, or in no orbital, as between the atoms. Most metals' empty p shells aren't projected on, so their neighbours' counts and shares take in part of that weight.", "These states are calculated without spin–orbit coupling, which would split Po 6p.", "The remaining notes are on the crystal's structure and ground state.", "Nearly all the compounds of Po from which the hull is built are copies of like elements' compounds, so a missing competing phase is likelier than usual.", "Without spin–orbit coupling, the gap in r²SCAN of a compound of Pb, Bi or Po can be far wider than the real one, as it is in PbTe and Bi₂Te₃.", "With spin–orbit coupling a gap in r²SCAN is usually too narrow, so it needn't be nearer the real one than the gap without."], "structure": {"cell": {"a": 6.764, "c": 12.911}, "sites": [["K", "6c", 0, 0, 0.2892], ["Po", "3a", 0, 0, 0], ["O", "18f", 0.0232, 0.4398, 0.7635], ["H", "18f", 0.0095, 0.4616, 0.1925]], "relaxed_in": "r²SCAN", "starting_structure": "a guess, made by putting other elements into another crystal's structure, with its cell estimated from like compounds, by learned potentials and a fit to DFT's volumes"}, "values": {"filled_shells": {"K 3p": {"electrons_per_atom": 6.0, "centre_eV": -12.63, "lower_mark_eV": -12.7, "upper_mark_eV": -12.6}, "Po 6p": {"electrons_per_atom": 1.7, "centre_eV": -5.25, "lower_mark_eV": -7.0, "upper_mark_eV": -3.5}, "O 2p": {"electrons_per_atom": 5.0, "centre_eV": -3.32, "lower_mark_eV": -6.4, "upper_mark_eV": -1.6}, "H 1s": {"electrons_per_atom": 0.3, "centre_eV": -6.15, "lower_mark_eV": -6.9, "upper_mark_eV": -4.8}}, "shares_within_0.3_eV_of_the_valence_band_top_percent": {"O 2p": 81, "H 1s": 1, "the rest": 18}, "shares_within_0.3_eV_of_the_conduction_band_bottom_percent": {"Po 6p": 48, "O 2p": 16, "H 1s": 9, "the rest": 28}, "shares_of_the_highest_filled_state_percent": {"O 2p": 82, "the rest": 18}, "shares_of_the_lowest_empty_state_percent": {"Po 6p": 46, "O 2p": 13, "H 1s": 10, "the rest": 32}}, "ground_state": {"method": "r²SCAN", "program": "our DFT code", "energy_above_hull_meV_per_atom": 5, "magnetic_order": "none"}, "notes_on_the_results": {"notes": ["The highest energy at which K 3p holds most of the states is −12.56 eV, with no empty range between that and the next filled states."]}, "run_times": {"this_property": ["Our DFT code, r²SCAN single point with density of states (15 atoms, 5×5×5 k-mesh, 11×11×11 k-mesh for the density of states): 7 s on 16 vCPUs (AMD EPYC)."]}}